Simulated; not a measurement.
{"conductor": "NiSi (MnP type)", "space_group": "Pnma", "boundary": "(101) twin boundary", "disorientation_deg": 85, "guest": "Cl in place of Si", "series": ["The resistance that guests add to the (101) twin boundary of NiSi (MnP type)", "The resistance that Cl adds to conductors' grain boundaries"], "method": "Landauer transmission at zero bias between two semi-infinite perfect crystals, from plane-wave PAW DFT in our DFT code, in r²SCAN, PBEsol and LAK (the meta-GGA of Lebeda, Aschebrock and Kümmel), all on one structure. The junction's potential comes from a slab of 212 atoms, with about 15 Å or more of each crystal, k-points that span 38 Å or more, a Gaussian smearing of 0.1 eV and no search for lower electronic states. Each crystal's potential comes from a bulk run of its own. The plane waves fade out smoothly around 480 eV in r²SCAN, 390 eV in PBEsol and 570 eV in LAK. The conductance per area, G, is averaged over the electrons' energies at 300 K, with the atoms at rest, and is summed over 437 inequivalent k-points in r²SCAN, which the program refined. With G₁ and G₂ the perfect crystals' ballistic conductances, the specific resistance is 1/G − (1/G₁ + 1/G₂)/2, a formula that takes the arriving electrons' directions to be randomised. 1 fΩ m² is 10⁻¹⁵ Ω m². Those sizes and methods are of the cell with 1.98 guests per nm². The clean boundary has the same cutoffs, in its own repeat.", "structure_found_by": "The clean boundary is flat, ordered and at 0 K. 978 trials on interatomic potentials, ranked by the learned potential PET-MAD, proposed its forms, at the crystal's own composition. r²SCAN relaxed the best in a periodic bicrystal, whose boundaries are about 13 Å apart, and this is the lowest that ended soundly, or the simplest that ties with it. It was then set between two perfect crystals at r²SCAN's lattice, which were held at the offset of that bicrystal's grains, and r²SCAN relaxed the 20 Å between them again, in a slab with about 7 Å or more of each. At 0.99 guests per nm², a learned potential proposed the guest's sites, r²SCAN relaxed 8 of them, and the lowest sound one was taken. Each denser cell starts from that site in a smaller repeat, with no new search, so it needn't be the lowest form at its coverage, and whether it would form wasn't calculated. Every cell was relaxed as a bicrystal with guests at one of its two boundaries, whose grains could part and slide, and then between perfect crystals as the clean one was. The guests are an ordered array, and not a random one. The dilute guest had no moment over 0.1 μB, so no cell has spin.", "tests": "On 15 ordered grain boundaries in 11 conductors, 25 Å of each crystal in the slab changed the resistance by at most 0.5%. Relaxing a region about 10 Å thicker around each of those boundaries changed its resistance by at most 2%. As a second code, SIESTA with TBtrans repeated 200 of our smaller ordered boundaries in PBEsol, on the same structures and by the same formula. Of those, 95 had a guest, and 183 were drawn at random. It gave no result on 2 more. Our DFT code's whole resistance differed from SIESTA's by a median 1.3%, and by at most 20%. In seven null tests, in which the guest was the host's own atom in a shaken supercell, the resistance came within 1.5% of the clean boundary's, and our margin for a real change is twice that. Without the refined run, what the guests add in the main method moved by a median 0.2% of the clean boundary's resistance, and by at most 3%, in 51 cells of 19 cases. A null test at copper's coherent twin was then 3.6% off, so without that run the margin is 7% at a boundary that reflects under a tenth.", "lab_check": "We found no usable measurement of what a known amount of an impurity adds to a boundary's resistance. On elemental metals' clean boundaries this method missed its lab check, as in earlier studies, since real polycrystals resisted up to several times as much.", "doubts": ["Some of these results are doubtful; see the notes after them."], "the_dilute_site": {"about": "In r²SCAN, PBEsol and RPBE, on r²SCAN's structures, scaled to each method's lattice, at a fixed length and at 0 K. A negative energy favours the boundary over the guest's lowest such site in the bulk. In 20 tests, twice the area moved such an energy by about 0.04 eV on average (3 to 6% of the mean size), and by 0.2 eV at most. The lab check above isn't of these energies.", "sort": "in place of Si", "distance_from_the_boundary's_plane_A": 0.29, "segregation_energy_eV": {"r²SCAN": -0.63, "PBEsol": -0.51, "RPBE": -0.56}}, "by_coverage": [{"guests_per_nm2": 0.99, "guests'_spacing_along_their_rows_and_between_those_A": [10.1, 10.0], "doubts": ["Some of these results are doubtful; see the notes after them."], "results": {"r²SCAN": {"specific_resistance_fOhm_m2": 2.11, "conductance_per_fOhm_m2": 0.2694, "perfect_crystal's_ballistic_conductance_per_fOhm_m2": 0.623, "percent_of_channels_reflected": 56.8, "program's_estimate_of_the_k_sum's_error_in_the_conductance_percent": 0.7}, "PBEsol": {"specific_resistance_fOhm_m2": 2.0, "conductance_per_fOhm_m2": 0.2792, "perfect_crystal's_ballistic_conductance_per_fOhm_m2": 0.632, "percent_of_channels_reflected": 55.8, "program's_estimate_of_the_k_sum's_error_in_the_conductance_percent": 0.7}, "LAK": {"specific_resistance_fOhm_m2": 2.23, "conductance_per_fOhm_m2": 0.2597, "perfect_crystal's_ballistic_conductance_per_fOhm_m2": 0.618, "percent_of_channels_reflected": 58.0, "program's_estimate_of_the_k_sum's_error_in_the_conductance_percent": 0.8}}, "clean_boundary's_specific_resistance_fOhm_m2": {"r²SCAN": 1.67, "PBEsol": 1.61, "LAK": 1.75}, "added_resistance_fOhm_m2": {"r²SCAN": 0.43, "PBEsol": 0.39, "LAK": 0.48}, "added_as_percent_of_the_clean": {"r²SCAN": 26, "PBEsol": 24, "LAK": 27}, "agreement": "All 3 methods with a value have it raise the resistance, by 24% to 27%.", "in_r²SCAN": {"guest's_neighbours_within_1.25_times_its_shortest_bonds_A": {"Ni": [2.25, 2.27, 2.27, 2.78, 2.78]}, "widening_over_the_clean_boundary_A": 0.07, "grains'_slide_from_the_start_A": 0.05, "largest_change_in_a_distance_under_3.5_A_from_the_start_A": 0.05, "guest's_Bader_charge_e": -0.54}, "notes_on_the_results": {"doubts": ["In r²SCAN and PBEsol and LAK this cell or the clean one lacks the second, refined self-consistent run, so their difference is less sure."]}}, {"guests_per_nm2": 1.98, "guests'_spacing_along_their_rows_and_between_those_A": [6.7, 7.6], "doubts": ["Some of these results are doubtful; see the notes after them."], "results": {"r²SCAN": {"specific_resistance_fOhm_m2": 2.43, "conductance_per_fOhm_m2": 0.248, "perfect_crystal's_ballistic_conductance_per_fOhm_m2": 0.625, "percent_of_channels_reflected": 60.3, "program's_estimate_of_the_k_sum's_error_in_the_conductance_percent": 0.8}, "PBEsol": {"specific_resistance_fOhm_m2": 2.31, "conductance_per_fOhm_m2": 0.2573, "perfect_crystal's_ballistic_conductance_per_fOhm_m2": 0.633, "percent_of_channels_reflected": 59.3, "program's_estimate_of_the_k_sum's_error_in_the_conductance_percent": 0.8}, "LAK": {"specific_resistance_fOhm_m2": 2.57, "conductance_per_fOhm_m2": 0.2388, "perfect_crystal's_ballistic_conductance_per_fOhm_m2": 0.619, "percent_of_channels_reflected": 61.4, "program's_estimate_of_the_k_sum's_error_in_the_conductance_percent": 0.8}}, "clean_boundary's_specific_resistance_fOhm_m2": {"r²SCAN": 1.67, "PBEsol": 1.61, "LAK": 1.75}, "added_resistance_fOhm_m2": {"r²SCAN": 0.76, "PBEsol": 0.7, "LAK": 0.82}, "added_as_percent_of_the_clean": {"r²SCAN": 45, "PBEsol": 44, "LAK": 47}, "agreement": "All 3 methods with a value have it raise the resistance, by 44% to 47%.", "in_r²SCAN": {"guest's_neighbours_within_1.25_times_its_shortest_bonds_A": {"Ni": [2.24, 2.34, 2.34, 2.39, 2.39]}, "widening_over_the_clean_boundary_A": 0.12, "grains'_slide_from_the_start_A": 0.34, "largest_change_in_a_distance_under_3.5_A_from_the_start_A": 0.79, "guest's_Bader_charge_e": -0.57}, "notes_on_the_results": {"doubts": ["From its start at the searched site the grains slid by 0.3 Å, and neighbours' distances changed by up to 0.8 Å. So the boundary has changed its form, and the added resistance includes that.", "In r²SCAN and PBEsol and LAK this cell or the clean one lacks the second, refined self-consistent run, so their difference is less sure."]}}], "the_boundary": {"about": "In r²SCAN, for the clean boundary in the periodic bicrystal. A bond joins unlike atoms within 2.94 Å. An atom is disturbed if its neighbours lie, as a root mean square, over a tenth of the shortest bond from their places in either grain.", "lattice_constants_A": [5.111, 3.345, 5.569], "energy_J_m2": 0.573, "excess_volume_A3_per_A2": 0.15, "repeat's_area_A2": 50.6, "the_boundary's_plane_is": "a glide plane", "disturbed_atoms_per_nm2": 39.6, "net_bonds_missing_per_nm2": 7.9, "shortest_distances_A": {"bicrystal": {"Ni–Ni": 2.54, "Ni–Si": 2.23, "Si–Si": 2.62}, "bulk": {"Ni–Ni": 2.64, "Ni–Si": 2.26, "Si–Si": 2.65}}}, "structure_at_1.98_guests_per_nm2": {"guest's_place_among_the_atoms_between_counted_from_0": 41, "repeat_in_the_plane_A": [[6.6893, 0.0, 0.0], [0.0, 7.5588, 0.0]], "lower_crystal": {"fills_the_heights_below_A": 3.571, "vectors_A": [[3.3447, 0.0, 0.0], [0.0, 7.5588, 0.0], [0.0, -3.4559, 3.7655]], "atoms_A": [["Ni", 5.853, 4.357, 5.52], ["Ni", 7.525, 0.631, 5.463], ["Ni", 7.525, -0.596, 7.805], ["Ni", 5.853, 3.13, 7.863], ["Si", 5.853, 1.281, 3.885], ["Si", 7.525, 2.84, 6.304], ["Si", 7.525, 2.48, 9.441], ["Si", 5.853, 0.92, 7.022]]}, "atoms_between_A": [["Si", 5.853, 1.28, 3.887], ["Si", 2.509, 1.28, 3.887], ["Ni", 0.836, 2.858, 4.043], ["Ni", 4.181, 2.859, 4.046], ["Ni", 5.854, 6.586, 4.1], ["Ni", 2.507, 6.586, 4.101], ["Ni", 0.836, 0.63, 5.475], ["Ni", 4.181, 0.63, 5.468], ["Ni", 5.854, 4.358, 5.519], ["Ni", 2.507, 4.358, 5.519], ["Si", 0.836, 5.937, 5.68], ["Si", 4.181, 5.933, 5.671], ["Si", 0.836, 2.845, 6.309], ["Si", 4.181, 2.846, 6.313], ["Si", 5.853, 0.924, 7.037], ["Si", 2.509, 0.924, 7.037], ["Si", 5.855, 5.381, 7.654], ["Si", 2.506, 5.381, 7.654], ["Ni", 4.181, 6.961, 7.783], ["Ni", 0.836, 6.965, 7.817], ["Ni", 5.854, 3.128, 7.873], ["Ni", 2.507, 3.128, 7.873], ["Ni", 4.181, 4.743, 9.204], ["Ni", 0.836, 4.794, 9.216], ["Ni", 5.842, 0.926, 9.294], ["Ni", 2.52, 0.926, 9.294], ["Si", 0.836, 2.483, 9.438], ["Si", 4.181, 2.49, 9.487], ["Si", 4.181, 6.928, 10.016], ["Si", 0.836, 6.982, 10.096], ["Si", 5.853, 5.081, 10.847], ["Si", 2.509, 5.081, 10.847], ["Ni", 0.836, 3.544, 11.391], ["Ni", 4.181, 3.572, 11.509], ["Si", 5.874, 2.013, 11.509], ["Si", 2.487, 2.013, 11.509], ["Ni", 2.521, 7.263, 11.564], ["Ni", 5.84, 7.263, 11.564], ["Si", 0.836, 6.646, 13.041], ["Ni", 2.206, 4.676, 13.119], ["Ni", 6.155, 4.676, 13.119], ["Cl", 4.181, 7.397, 13.215], ["Si", 0.836, 2.853, 13.588], ["Ni", 6.207, 1.019, 13.674], ["Ni", 2.155, 1.019, 13.674], ["Si", 4.181, 3.49, 13.685], ["Ni", 5.826, 3.132, 15.171], ["Ni", 2.535, 3.132, 15.171], ["Ni", 0.836, 6.996, 15.288], ["Si", 2.516, 5.41, 15.336], ["Si", 5.845, 5.41, 15.336], ["Ni", 4.181, 6.96, 15.409], ["Si", 2.475, 0.958, 15.969], ["Si", 5.886, 0.958, 15.969], ["Si", 0.836, 2.848, 16.707], ["Si", 4.181, 2.831, 16.711], ["Si", 0.836, 5.924, 17.298], ["Si", 4.18, 5.902, 17.35], ["Ni", 2.497, 4.343, 17.492], ["Ni", 5.864, 4.343, 17.493], ["Ni", 4.18, 0.653, 17.568], ["Ni", 0.836, 0.642, 17.587], ["Ni", 2.505, 6.565, 18.91], ["Ni", 5.856, 6.565, 18.91], ["Ni", 4.18, 2.846, 18.971], ["Ni", 0.836, 2.847, 18.982], ["Si", 2.51, 1.264, 19.126], ["Si", 5.85, 1.264, 19.126], ["Si", 2.507, 4.359, 19.749], ["Si", 5.853, 4.359, 19.749], ["Si", 0.836, 6.282, 20.472], ["Si", 4.18, 6.281, 20.469], ["Si", 0.836, 1.815, 21.103], ["Si", 4.18, 1.817, 21.101], ["Ni", 5.851, 0.237, 21.258], ["Ni", 2.51, 0.237, 21.258], ["Ni", 0.836, 4.069, 21.315], ["Ni", 4.18, 4.069, 21.312], ["Ni", 5.852, 2.465, 22.679], ["Ni", 2.509, 2.465, 22.679], ["Ni", 0.836, 6.296, 22.735], ["Ni", 4.18, 6.296, 22.736], ["Si", 5.852, 4.718, 22.896], ["Si", 2.509, 4.718, 22.896]], "upper_crystal": {"fills_the_heights_above_A": 23.209, "vectors_A": [[-3.3447, 0.0, 0.0], [0.0, -7.5588, 0.0], [0.0, 3.4559, 3.7655]], "atoms_A": [["Ni", 7.525, 2.842, 18.975], ["Ni", 5.853, 6.569, 18.917], ["Ni", 5.853, 7.795, 21.26], ["Ni", 7.525, 4.069, 21.318], ["Si", 7.525, 5.918, 17.339], ["Si", 5.853, 4.359, 19.758], ["Si", 5.853, 4.719, 22.896], ["Si", 7.525, 6.279, 20.477]]}}, "notes_on_the_results": {"doubts": ["Few or none of the search's random starts led straight to this form, so a lower one may well exist."]}, "run_times": ["r²SCAN relaxation between two leads, in our DFT code (148 atoms): 13 s on one H200.", "r²SCAN relaxation of a bicrystal and its third vector, in our DFT code, 4 runs (112 to 224 atoms): 32 to 429 s each on 32 vCPUs (AMD EPYC, Intel Xeon).", "r²SCAN relaxation between two leads, in our DFT code, 2 runs (148 to 296 atoms): 200 to 486 s each on 32 vCPUs (AMD EPYC, Intel Xeon).", "r²SCAN transmission in our DFT code (424 atoms): 642 s on one H100.", "PBEsol transmission in our DFT code (424 atoms): 566 s on one H100.", "LAK transmission in our DFT code (424 atoms): 1,661 s on one H100.", "r²SCAN transmission in our DFT code, 2 runs (212 atoms): 2,555 to 3,014 s each on 32 vCPUs (AMD EPYC, Intel Xeon).", "PBEsol transmission in our DFT code, 2 runs (212 atoms): 2,608 to 2,988 s each on 32 vCPUs (AMD EPYC 9755, Intel Xeon).", "LAK transmission in our DFT code, 2 runs (212 atoms): 4,368 to 7,219 s each on 32 vCPUs (AMD EPYC 9755, Intel Xeon)."]}